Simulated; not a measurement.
{"formula": "Fe2Al4Si5O18", "space_group": "Cccm", "property": "orbital make-up of the electronic states", "method": {"name": "r²SCAN+U (U = 2.5 eV on Fe), with Löwdin's projections of the states", "program": "our DFT code", "known_error": "In our tests on eleven compounds of Cr to Ni, VASP's U, which acts on other orbitals than our DFT code's, gave the d states 1 to 9 points more of the valence edge, in one made the lowest empty state another band's, and moved the d states' centre up by up to 0.4 eV and the anion's p down by up to 0.6 in the five where those were compared, while another choice of orbitals often changes a share by 10 to 60% of itself."}, "notes": ["Our DFT code projects the states on free atoms' orbitals, made orthogonal by Löwdin's method, and our own script averages over energy, so counts and shares are approximate.", "A shell's centre is the mean energy of the middle 80% of its filled states, over all its element's atoms, and its marks are the means around their 10% and 90% points. Its count includes its share of the bonds, so a formally empty shell has one too.", "What a shell has below the lowest energy that is counted, as in the 2s bands of N, O and F, is left out, so its count can be short.", "Energies are from the valence-band top, and states are counted down to −12 eV. A shell may have gaps between its marks, so its centre is a mean and needn't be a level. Weight in a distant band can pull a mark far out, and the centre too.", "The U lowers the filled states of the shell that it acts on and raises the empty ones, so these figures depend on its size.", "The shares of the highest filled and the lowest empty state are means over any states that are degenerate with them. Those within 0.3 eV can differ, since a flatter band nearby can outweigh that state.", "The rest of the states lies in shells that aren't named, such as most elements' outer s, or in no orbital, as between the atoms. Most metals' empty p shells aren't projected on, so their neighbours' counts and shares take in part of that weight.", "The remaining notes are on the crystal's structure and ground state.", "In our tests on oxides, the gap in r²SCAN with a U missed measured ones by 0.5 eV on average, and was about as often too wide as too narrow.", "r²SCAN+U can choose the wrong magnetic order, or give one to a crystal that really has none."], "caution": "The crystal's structure or ground state is in some doubt; see the notes after the results.", "values": {"filled_shells": {"Fe 3d": {"electrons_per_atom": 6.2, "centre_eV": -3.23, "lower_mark_eV": -6.0, "upper_mark_eV": -0.3}, "Al 3p": {"electrons_per_atom": 0.7, "centre_eV": -5.39, "lower_mark_eV": -7.6, "upper_mark_eV": -3.0}, "Si 3p": {"electrons_per_atom": 0.9, "centre_eV": -5.98, "lower_mark_eV": -7.9, "upper_mark_eV": -3.4}, "O 2p": {"electrons_per_atom": 5.2, "centre_eV": -4.38, "lower_mark_eV": -7.6, "upper_mark_eV": -2.2}}, "shares_within_0.3_eV_of_the_valence_band_top_percent": {"Fe 3d": 92, "O 2p": 6, "the rest": 2}, "shares_within_0.3_eV_of_the_conduction_band_bottom_percent": {"Fe 3d": 93, "O 2p": 3, "the rest": 3}, "shares_of_the_highest_filled_state_percent": {"Fe 3d": 91, "O 2p": 7, "the rest": 2}, "shares_of_the_lowest_empty_state_percent": {"Fe 3d": 75, "O 2p": 3, "Si 3p": 1, "the rest": 21}}, "structure": {"cell": {"a": 9.861, "b": 17.274, "c": 9.303}, "sites": [["Fe", "8h", 0, 0.1632, 0.25], ["Al", "8k", 0.25, 0.25, 0.2497], ["Al", "8l", 0.193, 0.0498, 0], ["Si", "4a", 0, 0, 0.25], ["Si", "8l", 0.0793, 0.3097, 0], ["Si", "8l", 0.2334, 0.6346, 0], ["O", "8l", 0.0759, 0.6618, 0], ["O", "8l", 0.1867, 0.3784, 0], ["O", "8l", 0.2488, 0.5435, 0], ["O", "16m", 0.0851, 0.061, 0.1516], ["O", "16m", 0.1041, 0.2553, 0.1421], ["O", "16m", 0.1964, 0.1731, 0.3575]], "relaxed_in": "r²SCAN+U (U = 2.5 eV on Fe)", "starting_structure": "a measured one from the Crystallography Open Database"}, "ground_state": {"method": "r²SCAN+U", "program": "our DFT code", "energy_above_hull_meV_per_atom": 6, "magnetic_order": "antiferromagnetic", "kind_of_order_is_decided_in_this_method": false}, "notes_on_the_results": {"notes": ["The remaining notes are on the crystal's structure and ground state.", "The magnetic order is undecided, since the lowest states are too close to rank with confidence.", "The gap depends on the order: in r²SCAN+U and on the same k-points, another state, with a net moment of 4.0 μB per formula unit, has a gap that is 0.16 eV narrower.", "The electrons with a U may settle in several states, and this is the lowest that a search found in this cell."]}, "run_times": {"this_property": ["Our DFT code, r²SCAN+U single point with density of states (58 atoms, 3×3×3 k-mesh, 294-point k-mesh for the density of states, spin-polarised): 4.7 min on 16 vCPUs (AMD EPYC)."]}}